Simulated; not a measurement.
{"fragment": "AlH2(dmap)", "formula": "AlC5H14NO", "abbreviations": {"dmap": "1-dimethylamino-2-propoxide, C5H12NO"}, "face": "Ni₂Al₃(10-11)", "about": "Part of a network of reactions for the thermal atomic layer deposition of Ni2Al3 on itself. The slab was cut from the crystal at rev-vdW-DF2's lattice (a = 4.023, c = 4.895 Å), and is 8.5 Å thick, with its lowest 56% of atoms held and Al outermost. In rev-vdW-DF2 it had the lowest surface energy of 27 endings of 9 low-index faces that aren't polar, each in its smallest cell, at chemical potentials midway between those of the film's equilibria with its two neighbouring solids. In rev-vdW-DF2's tests of this slab with Cl, CO and an adatom, a finer k-mesh than the energies' moved an energy of adsorption by up to 0.01 eV (0.9%), a wider cell (where the site was the same) by 0.01 eV (0.9%), and more held layers by 0.04 eV (2.9%), where the percentages are of those energies' mean size.", "method": "Plane-wave PAW DFT. rev-vdW-DF2 made the structures and vibrations, from starts that learned potentials proposed, and r²SCAN+rVV10, optB88-vdW and RPBE are single points on those structures. optB88-vdW is close kin to rev-vdW-DF2, so their agreement shows little, and RPBE has no dispersion, so it binds large fragments too weakly. A star marks what is adsorbed. Each fragment is alone in its cell on a clean face, where a film that grows is crowded and rough. Energies are electronic, with no zero-point energy unless they say so. The slab is Al60Ni30, with its lowest 50 atoms held, in a cell of 1.21 nm² by 27.5 Å, with a dipole correction. Its k-mesh is 2×2 shifted for structures and 3×3 for energies, which are extrapolated from a Gaussian smearing of 0.2 eV. Each energy had a search for lower electronic states. rev-vdW-DF2's also tested for a magnet, and the other methods have spin only where it found one. Free molecules and solids were relaxed in rev-vdW-DF2 too, in cells and meshes of their own, and each method has one cutoff for them and the slab. Atoms count as bonded within 1.22 times the sum of their covalent radii plus 0.1 Å, and hollows of different stacking aren't told apart. Wavenumbers are with the slab held still, so by the reduced mass the stretch of a bond to one of its atoms is too low, by up to about half where that atom is much the lighter.", "search": "The learned potential PET-MAD relaxed 112 starts, which were made by docking it at random sites. It then tried 96 changes to the lowest. Another learned potential relaxed 144 more starts. DFT relaxed 5 of the proposed structures.", "known_errors": ["Against 9 binding energies of H, O and small molecules on Ru, Rh and Ir, derived from measurements, the mean absolute error was 0.33 eV (29% of the mean size) in rev-vdW-DF2, 0.49 (43%) in r²SCAN+rVV10, 0.33 (29%) in optB88-vdW and 0.29 (25%) in RPBE. In rev-vdW-DF2, all of them were too strong. RPBE's error is mostly that of NH₃ and two alkanes, which it binds too weakly or not at all. In rev-vdW-DF2, 7 differences between them of over 0.2 eV (0.61 on average) were 25% off, and 100% had the right sign. So rev-vdW-DF2 missed our pass mark (0.2 eV and 25%, with differences under 50% off and 85% right in sign). Trends between faces are barely tested. No measured case had a halogen, a precursor or a large ligand, or was on Mo or a compound.", "In all 26 whole reactions that were checked against tabulated enthalpies (of metal halides, carbonyls and RuO₄), all four methods put the way from the gaseous precursor to the film too far uphill, by a mean 1.6 to 1.9 eV a molecule (47% to 57% of the mean size). Their spread doesn't show this error, and how it's shared among the steps is unknown.", "A random 75 early fragments were searched again, about three times as hard and from another seed. In rev-vdW-DF2 that found a state over 0.1 eV lower (3% of a mean formation energy) in 6 of them, by at most 0.8 eV. The larger ones among them had had about 50 to 65 starts on PET-MAD, where later ones have 112."], "first_starts_that_became_something_else_on_PET-MAD": {"AlH(dmap)* + H*": 14, "Al(dmap)* + 2 H*": 1}, "adsorption_energy_eV": {"reaction": "AlH2(dmap)(g) → AlH2(dmap)*", "rev-vdW-DF2": -2.55, "r²SCAN+rVV10": -2.91, "optB88-vdW": -2.54, "RPBE": -1.4, "range": "1.51 eV, 64% of their mean size (0.37 eV without RPBE)", "signs": "agree"}, "formation_energy_eV": {"reaction": "Al(solid) + 5 CH4(g) + H2O(g) + NH3(g) → AlH2(dmap)* + 5.5 H2(g)", "rev-vdW-DF2": 1.18, "r²SCAN+rVV10": 1.38, "optB88-vdW": 0.91, "RPBE": 3.69, "range": "2.78 eV, 155% of their mean size (0.47 eV without RPBE)", "signs": "agree"}, "desorption": {"about": "Whole, by detailed balance with an ideal gas, assuming that every collision sticks with no barrier, on 15 sites a nm². It may react sooner. The adsorbate's atoms vibrate harmonically on a rigid slab, with imaginary modes and those under 50 cm⁻¹ raised to that, which understates the entropy of what is loosely bound.", "°C": [200, 300, 400], "rev-vdW-DF2_zero_point_change_on_adsorbing_eV": 0.07, "free_energy_of_adsorption_at_10_Pa_eV": {"rev-vdW-DF2": [-1.03, -0.73, -0.43], "r²SCAN+rVV10": [-1.4, -1.1, -0.8], "optB88-vdW": [-1.03, -0.72, -0.42], "RPBE": [0.12, 0.42, 0.72]}, "log10_rate_constant_per_s": {"rev-vdW-DF2": [-7.2, -2.6, 0.5], "r²SCAN+rVV10": [-11.0, -5.8, -2.2], "optB88-vdW": [-7.1, -2.6, 0.6], "RPBE": [5.1, 7.5, 9.1], "range": [16.1, 13.3, 11.3], "range_without_RPBE": [3.9, 3.2, 2.8]}}, "in_rev-vdW-DF2": {"bonded": "Al to 4 Al and 1 Ni; O to 1 Al; H to 1 Al (×2)", "bonds_to_the_slab_Å": {"Al1–Al(s)": [2.61, 2.71, 2.76, 2.82], "Al1–Ni(s)": [2.66], "O8–Al(s)": [1.89], "H21–Al(s)": [1.74], "H22–Al(s)": [1.8]}, "own_bonds_Å": {"C2–C6": 1.52, "Al1–O8": 1.89, "C6–O8": 1.43, "C6–C9": 1.53, "Al1–N12": 2.09, "C9–N12": 1.49, "N12–C13": 1.49, "N12–C17": 1.48, "Al1–H21": 1.78, "Al1–H22": 1.72}, "bader_charge_e": -0.69, "bader_charges_e": {"Al1": 2.0, "C2": 0.01, "C6": 0.49, "O8": -1.45, "C9": 0.29, "N12": -1.11, "C13": 0.27, "C17": 0.29}, "work_function_eV": {"clean": 3.87, "with_it": 2.41}, "d_band_centre_of_the_bonded_atoms_when_clean_eV": -2.26, "largest_move_of_a_slab_atom_Å": 0.19, "wavenumbers_cm-1": "52 60 79 126 141 153 166 184 233 249 255 269 300 311 349 401 414 480 496 526 575 593 712 820 858 908 925 985 999 1057 1071 1082 1113 1133 1167 1173 1177 1228 1262 1294 1317 1351 1353 1358 1391 1413 1415 1425 1427 1432 1438 1445 1450 1453 2867 2911 2923 2928 2932 2985 3003 3005 3007 3011 3032 3043", "poses_and_their_eV_above_it_on_the_structures_mesh": [["Al to 4 Al and 1 Ni; O to 1 Al; H to 1 Al (×2)", 0.0], ["Al to 4 Al and 1 Ni; O to 1 Al; H to 1 Al (×2)", 0.08], ["Al to 4 Al; O to 1 Al; H to 1 Al (×2)", 0.3]], "structure_Å": "Al1 0.00 0.00 1.61; C2 3.07 -2.09 3.47; H3 3.13 -2.59 4.45; H4 3.53 -2.75 2.72; H5 3.66 -1.15 3.51; C6 1.63 -1.79 3.11; H7 1.07 -2.74 2.99; O8 1.54 -1.06 1.88; C9 0.96 -0.90 4.15; H10 0.82 -1.42 5.11; H11 1.61 -0.02 4.32; N12 -0.34 -0.39 3.64; C13 -1.41 -1.42 3.79; H14 -1.11 -2.35 3.28; H15 -1.58 -1.62 4.87; H16 -2.33 -1.05 3.32; C17 -0.74 0.84 4.36; H18 -0.84 0.63 5.44; H19 -1.70 1.19 3.96; H20 0.01 1.62 4.19; H21 -1.56 0.85 1.70; H22 0.84 1.49 1.73; Ni(s) 0.04 -0.16 -1.04; Al(s) -1.10 -2.03 0.00; Al(s) -1.96 0.65 0.02; Al(s) 1.68 -1.55 0.06; Al(s) 1.20 1.83 0.01"}, "run_times": ["a search for a fragment's poses with the learned potential PET-MAD (112 atoms): 870 s on 16 vCPUs (AMD EPYC).", "relaxations with a learned potential, and not DFT (112 atoms): 39 s on one shared H100.", "rev-vdW-DF2 relaxation of a slab, 6 runs (90 to 112 atoms): 31 to 498 s each on 16 vCPUs (AMD EPYC, Intel Xeon).", "rev-vdW-DF2 single point on a slab, with a search for lower electronic states, 3 runs (90 to 112 atoms): 22 to 587 s each on 16 vCPUs (AMD EPYC, Intel Xeon).", "r²SCAN+rVV10 single point on a slab, with a search for lower electronic states, 2 runs (90 to 112 atoms): 209 to 523 s each on 16 vCPUs (Intel Xeon).", "optB88-vdW single point on a slab, with a search for lower electronic states, 2 runs (90 to 112 atoms): 59 to 123 s each on 16 vCPUs (AMD EPYC, Intel Xeon).", "RPBE single point on a slab, with a search for lower electronic states, 2 runs (90 to 112 atoms): 104 to 205 s each on 16 vCPUs (Intel Xeon).", "rev-vdW-DF2 force constants of an adsorbate by finite differences in the DFT code, 4 runs (112 atoms): 743 to 1,693 s each on 16 vCPUs (Intel Xeon)."]}